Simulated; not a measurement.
{"formula": "PrCuPb", "space_group": "P6_3/mmc", "property": "surface energy and work function", "of": {"face": "(1 1 -2 4)", "termination": "PrCuPb, with PrCuPb at 1.52 Å beneath it as cut"}, "method": {"name": "r²SCAN on a slab", "program": "our DFT code", "known_error": "In our r²SCAN tests, work functions were 0.2 eV too low on average and up to 0.7 (37 faces of 16 crystals), and five elements' mean surface energies within 21% of measurement; compounds' are untested."}, "notes": ["The surface stress is rough: in our test on one face of a metal, it went from 0.8 to 1.9 N/m with the mesh and the thickness.", "The cut breaks 12.2 Pr–Cu (3.35 Å), 12.2 Pr–Pb (3.35 Å) and 4.1 Cu–Pb (2.67 Å) bonds per nm², for the two new faces together.", "The slab is bare and stoichiometric. A learned potential (PET-OMat) chose its cut and starting positions, from which r²SCAN relaxed it, with its middle held. A reconstruction may have been missed, and no other thickness was tried.", "The values leave out spin–orbit coupling.", "The remaining notes are on the crystal's structure and ground state.", "A real form can lie above another if it is made at high pressure or temperature. DFT can also misrank two forms, as r²SCAN puts rutile above anatase, and hcp Co above bcc.", "Pr is calculated as trivalent, with its 4f electrons held in the core, so their moment and levels are left out. Its PAW file is pslibrary's, regenerated with an added f projector that was set by agreement with VASP.", "The ground state's values with spin–orbit coupling are our DFT code's without it, plus the changes that VASP finds in r²SCAN, since our DFT code can't add it with our PAW files that hold 4f electrons in the core."], "caution": "Some of these results are doubtful; see the notes after them.", "structure": {"cell": {"a": 4.617, "c": 8.095}, "sites": [["Pr", "2a", 0, 0, 0], ["Cu", "2c", "1/3", "2/3", 0.25], ["Pb", "2d", "1/3", "2/3", 0.75]], "relaxed_in": "r²SCAN", "starting_structure": "a calculated one from the Materials Project", "slab": {"atoms": 42, "thickness_A": 10.7, "surface_cell": {"a": 8.0, "b": 12.28, "gamma": 90.0}}}, "values": {"surface_energy_J_per_m2": 0.97, "work_function_eV": 3.62, "tensile_surface_stress_averaged_over_directions_N_per_m": 0.7, "outer_atoms_move_out_from_slab_middle_A": {"Cu": -0.67, "Pb": 0.07, "Pr": -0.15}}, "ground_state": {"method": "r²SCAN", "program": "our DFT code", "energy_above_hull_meV_per_atom": 46, "magnetic_order_without_4f_moments": "none"}, "notes_on_the_results": {"notes": ["Relaxed in a learned potential, the crystal itself gains a little by distorting, which may have lowered this surface energy by up to 0.05 J/m².", "The remaining notes are on the crystal's structure and ground state.", "The crystal lies 46 meV per atom above another structure of this formula, one from Alexandria in space group F-43m."]}, "run_times": {"this_property": ["The learned potential PET-OMat, first guess at the structure, which DFT may not use (6 atoms): 7 s on 4 vCPUs (AMD EPYC).", "The learned potential PET-OMat, screening and relaxations of candidate slabs, 4 runs (at most 112 atoms): from 25 s (1 face) to 3.6 min (13 faces) on 16 vCPUs (AMD EPYC), summing to 6.9 min.", "Our DFT code, r²SCAN relaxation in a fixed cell, 3 runs (cell with vacuum, 6 steps): from 64 s (24 atoms, 40 k-points) to 77 s (42 atoms, 15 k-points) on 16 vCPUs (Intel Xeon), summing to 3.5 min.", "Our DFT code, r²SCAN single point, 5 runs: from 32 s (12 atoms, 756 k-points) to 77 s (42 atoms, 35 k-points, cell with vacuum) on 16 vCPUs (Intel Xeon), summing to 4.8 min.", "Our DFT code, r²SCAN single point (6 atoms, 1,428 k-points): 85 s on 4 vCPUs (Intel Xeon).", "Together these used 4.2 vCPU-hours.", "These runs were for 3 cuts of its faces together."]}}